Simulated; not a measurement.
{"formula": "Hf7ZrO16", "space_group": "P-1", "property": "point defect", "of": {"defect": "Hf vacancy", "site": ["Hf", "2i", 0.3331, 0.091, 0.9659]}, "method": {"name": "r²SCAN supercell at one k-point, searched from several starting structures in PBEsol, corrected for its size, and set against HSE06's band edges", "program": "VASP 6.6.1, with our DFT code for the band edges and the permittivity, and pydefect 0.10.1 for the correction", "known_error": "This sort of defect wasn't checked systematically, but donors' levels deeper than 0.1 eV were 0.4 eV from measured ones on average, and anion vacancies' 0.6 eV, and localised holes were up to 0.8 eV too deep; formation energies were 0.5 eV off for Schottky and Frenkel pairs, nearly all in halides, and a like calculation of neutral oxygen vacancies was 0.8 eV off."}, "notes": ["At a charge of −2 or above, the vacancy's holes can bond the anions around it in many ways. So further starting structures brought those anions together, or moved one towards the empty site. The most promising new structures, if any, were also relaxed in r²SCAN, and count where it finds them clearly lower. A still lower one isn't ruled out.", "The remaining notes are on the crystal's structure and ground state.", "The gap in r²SCAN is typically 20 to 30% too narrow, by our tests."], "caution": "Some of these results are doubtful; see the notes after them.", "structure": {"cell": {"a": 8.501, "b": 8.502, "c": 9.49, "alpha": 110.88, "beta": 108.04, "gamma": 104.81}, "sites": [["Hf", "2i", 0.1248, 0.1172, 0.284], ["Hf", "2i", 0.1249, 0.6171, 0.784], ["Hf", "2i", 0.1667, 0.4087, 0.0337], ["Hf", "2i", 0.166, 0.9085, 0.5341], ["Hf", "2i", 0.3331, 0.091, 0.9659], ["Hf", "2i", 0.3327, 0.59, 0.4655], ["Hf", "2i", 0.375, 0.3833, 0.7161], ["Zr", "2i", 0.3758, 0.8832, 0.2169], ["O", "2i", 0.0886, 0.1317, 0.887], ["O", "2i", 0.0887, 0.6315, 0.387], ["O", "2i", 0.1094, 0.6458, 0.0139], ["O", "2i", 0.1103, 0.1475, 0.5154], ["O", "2i", 0.1317, 0.345, 0.2349], ["O", "2i", 0.1318, 0.8452, 0.7348], ["O", "2i", 0.2442, 0.9525, 0.3635], ["O", "2i", 0.2447, 0.4518, 0.8629], ["O", "2i", 0.2551, 0.0494, 0.1371], ["O", "2i", 0.2552, 0.5479, 0.637], ["O", "2i", 0.3667, 0.1546, 0.7648], ["O", "2i", 0.3678, 0.6529, 0.2649], ["O", "2i", 0.3896, 0.3528, 0.4847], ["O", "2i", 0.3895, 0.8528, 0.9837], ["O", "2i", 0.4098, 0.8668, 0.612], ["O", "2i", 0.4113, 0.368, 0.1122]], "relaxed_in": "r²SCAN", "starting_structure": "an ordered model of a disordered alloy, made by putting other elements into a structure from the Materials Project or the Crystallography Open Database and relaxing it with the learned potential PET-OMat"}, "values": {"host_band_gap_eV": 5.58, "stable_charges": null, "transition_levels": [{"charges": "+2/+1", "above_valence_band_eV": null, "below_conduction_band_eV": null}, {"charges": "+1/0", "above_valence_band_eV": null, "below_conduction_band_eV": null}, {"charges": "0/-3", "above_valence_band_eV": 1.79, "below_conduction_band_eV": 3.79}, {"charges": "-3/-4", "above_valence_band_eV": 2.0, "below_conduction_band_eV": 3.59, "kind": "hole localised at the defect"}], "formation_energy_with_fermi_level_at_valence_band_top_eV": {"+2": 5.5, "+1": null, "0": 6.48, "-1": 8.3, "-2": 10.42, "-3": 11.85, "-4": 13.85}, "formation_energy_with_fermi_level_in_mid_gap_eV": 2.68, "growth_for_these_energies": {"favours_the_defect": "most", "chemical_potentials_from_elements_at_0_K_eV": {"Hf": -9.21}, "in_equilibrium_with": ["O₂ gas at 1000 K and 1 bar", "solid HfO₂ from the Materials Project"]}, "opposite_growth": {"chemical_potentials_from_elements_at_0_K_eV": {"Hf": -0.57}, "in_equilibrium_with": ["solid HfO₂ from the Materials Project", "solid ZrO₂ from the Materials Project", "solid ZrO (structure by analogy)"], "adds_to_formation_energy_eV": 8.63}, "unpaired_electrons": {"+2": 0, "0": 0, "-3": 1, "-4": 0}, "capture_of_a_carrier": {"charge_before": -3, "captures": "electron", "zero_phonon_line_eV": 3.59, "relaxation_energy_eV": 1.49, "mean_phonon_energy_meV": 56, "huang_rhys_factor": 26.3, "classical_barrier_to_nonradiative_capture_eV": 0.74, "emission_peak_if_radiative_eV": 2.1, "emission_width_at_300_K_eV": 0.76}}, "ground_state": {"method": "r²SCAN", "program": "our DFT code", "energy_above_hull_meV_per_atom": 0, "magnetic_order": "none"}, "notes_on_the_results": {"notes": ["Charges from +2 to −4 were calculated, in a supercell of 96 atoms whose images lie 10.2 Å apart. There, at one mean-value k-point, away from Γ, VASP relaxed 68 defect structures with PBEsol, and then, with r²SCAN, the best at each charge that the defect held. A relaxation stops, often at its first step in the second functional, once it is predicted to gain under 4 meV more in the first or 8 meV in the second, and that gain is counted. One that runs out of steps may have up to 50 meV left. The size correction (after Kumagai and Oba) uses a static permittivity of 15 to 20 by axis. Of three sites it is on the one that is lowest at a charge of −4, by 0.01 and 0.07 eV in PBEsol. Its other charges were started only there, and on another site its levels may differ. Of the seven sites that Hf has, only three were calculated.", "Aligned by the mean electrostatic potential, HSE06's valence-band top lies 0.69 eV below r²SCAN's, and its conduction-band bottom 0.43 eV above r²SCAN's, whose gap is 4.46 eV with the supercell's settings. These values leave out spin–orbit coupling, which hardly changes the ground state's gap. Unless it is said below, a deep level stays put while those edges move, so its depth changes by that edge's shift.", "The level (+1/0) isn't settled: at a charge of +1, its electron might trap itself in so polar a crystal, and no distortion that would trap it was calculated. Whatever that state's energy, the charges +2 and 0 cross 0.49 eV above the valence-band top and 5.09 eV below the conduction-band bottom. The charge of 0 may not be stable at all, since the state at a charge of +1 may lie lower. The level (0/−3) takes more than one electron at once (negative U), and there the charge −1 lies 0.02 eV higher and −2 lies 0.35 eV higher. At the level (−3/−4) the hole is localised on a single O (one with 2 Hf neighbours). Its energy is taken from the orbital that it empties, in the distorted cell with that orbital filled, since r²SCAN would spread it out, and moves with the valence-band top from r²SCAN to HSE06.", "At a charge of −4, its 7 nearest O (at first 2.04 to 2.25 Å away) move about 0.2 Å outwards. At a charge of 0, one O atom nearby moves 1.6 Å towards the site, and then has 2 O at 1.44 to 1.49 Å. At a charge of +2, one O atom nearby moves 1.7 Å towards the site, and then has 2 O at 1.45 to 1.48 Å, while one other O atom moves 1.0 Å, and 5 atoms have between them formed 3 O–O bonds of 1.45 to 1.52 Å. At a charge of −3 the defect has the localised hole. 66% of its orbital is on one O, with 17% on another O nearby. The first O's 2 bonds to Hf, of 1.91 to 1.97 Å, lengthen by 0.12 Å. The O moves 0.20 Å relative to those neighbours.", "At a charge of −2 it or the atoms near it can rearrange, but the best such structure that was found misses being stable by 0.35 eV where it comes nearest: its 7 nearest O (at first 2.04 to 2.25 Å away) move by up to 0.2 Å outwards and 0.1 Å inwards, and two O have formed a bond of 1.49 Å.", "At a charge of −3 the defect can capture an electron from the conduction-band bottom, which frees 3.59 eV. The atoms then move, by 3.2 amu^½ Å in mass-weighted distance, and give 1.49 eV to phonons, so the emission peaks at 2.10 eV. Of that relaxation, 0.38 eV is the correction for the cell's size, mostly for the ions' polarisation beyond it. The motion and its forces are only those within the cell. By the forces that set off that motion, the phonons' mean energy is 56 meV, and so the Huang–Rhys factor is 26. That makes the band 0.68 eV wide at half its height in the cold, and 0.76 eV at 300 K. The two states' parabolas cross 0.74 eV up, which is the classical barrier to capture without light. Any error in HSE06's gap passes into these energies. Stiff modes rule the phonons' mean energy, so the Huang–Rhys factor is a lower bound. The electron is taken from its band's edge, though by this method it first traps itself in this crystal, by 0.35 eV, which would lower the zero-phonon line by as much. In our tests in GaN, this method's emission peaks were 0.15 to 0.9 eV too low.", "These further numbers aren't settled. A state at a charge of +1 isn't counted, since this method can't put a further, loosely held hole on the same footing as the trapped first one. If it is counted, then by r²SCAN's own states, at +2, +1, 0, −1, −2, −3 and −4, without the trapped one, (+2/+1) lies 0.25 eV above the valence-band top, and (+1/0) lies 0.73 eV above the valence-band top.", "There is only a bound on the energy at a charge of +1, so the levels on either side aren't settled. By this method a hole also traps itself in the perfect crystal, by 0.40 eV, so no more than the rest of its depth binds it to the defect.", "These numbers aren't settled, and are only for information. The charges that came out stable are +2, 0, −3 and −4. With the Fermi level at the valence-band top, the formation energy came out at 10.84 eV or less at a charge of +1. A bound isn't a run's energy, but that of the next charge with a weakly bound carrier added. Counted from the valence-band top, the runs put the level (+2/0) at 0.49 eV.", "O₂ is taken as no richer than at 1000 K and 1 bar, and all else is at 0 K. With the Fermi level less than 2.12 eV below the conduction-band bottom its energy is below zero, so it would form until it had pushed the Fermi level back.", "The size correction reaches 2.2 eV, so the energy at a charge of −4 is less sure. Only the nearest neighbours are listed, so longer bonds may be left out. HSE06 often makes so wide a gap too narrow, by a few tenths of an eV or, in the widest, by over 2 eV, so levels may lie further from one edge or both than is given, and one just inside the true gap may be missed. The edges' error also passes into the formation energies of charged states, and of those with a shallow or localised carrier."]}, "run_times": {"this_property": ["Our DFT code, r²SCAN single point (48 atoms, 3×3×3 k-mesh): 46 s on 4 vCPUs (Intel Xeon 6975P-C).", "Our DFT code, HSE06 single point with band energies (48 atoms, 12 k-points, bands at 3 k-points): 4.9 min on 32 vCPUs (AMD EPYC).", "Our DFT code, r²SCAN single point with band energies (48 atoms, 36 k-points, bands at 4 k-points): 65 s on 4 vCPUs (Intel Xeon 6975P-C).", "Our DFT code, r²SCAN DFPT Γ-point phonons, permittivity and Born charges with their ground state (48 atoms, 3×3×3 k-mesh, further k-points of its own for the field's response): 13 s on one H100 GPU.", "pydefect, finite-size charge corrections, 67 runs: 2 to 6 s each on 4 vCPUs, summing to 2.7 min.", "Its runs, timed or not, include those on the perfect crystal, and any on an element, but not those behind its hull of competing phases."]}}